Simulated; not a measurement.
{"material": "amorphous Si₇₂Y₂₈ oxynitride with 23% N", "nominal_atomic_percent": {"N": 14.38, "O": 48.14, "Si": 26.98, "Y": 10.49}, "how_its_cells_were_made": "The learned potential PET-MAD-S 1.6 cooled 6 melts of about 102 atoms (starting temperature 3800 to 4300 K) at 83 to 95 K/ps, with its pressure corrected to DFT's, to 45% of their starting temperature, and then to 300 K in a few ps. VASP, in r²SCAN+rVV10 without spin, then relaxed each glass's atoms and volume at 0 K. Springs kept the hot anions from pairing. So fast a quench leaves more disorder than a real glass has, and the composition may really crystallise or unmix.", "cells": 6, "density": {"method": "The volume that VASP's r²SCAN+rVV10 gave after the learned potential's quench.", "known_error": "It was 4% from the measured density (root mean square) in 45 oxide glasses and dense films.", "g_per_cm3": 3.43}, "thermal_conductivity": {"method": "Calculated by the harmonic theory of Allen and Feldman, in r²SCAN+rVV10 without spin, by our plane-wave PAW DFT code. That relaxed each cell's atoms again at its volume, to 0.003 eV/Å, and found its force constants by perturbation theory, at 500 eV and Γ. They were interpolated to 4×4×4 wavevectors, with the long-ranged forces of the Born charges. A mode's diffusivity sums its couplings to the others by the heat flux, and we gave that sum's delta function a Gaussian's standard deviation of 1.4 to 1.5 meV, which is four spacings of the lower half of the modes. The modes have Bose–Einstein statistics, and the structure is frozen at every temperature. Anharmonicity, the long free paths of sound waves, any electrons' heat and a film's interfaces are left out.", "known_error": "It usually reads low, and it failed its check on films. For about 55 bulk oxide glasses at room temperature, it gave a median 0.8 of the measured value, and 0.65 to 1.1 for eight in ten. About a quarter of those were measured as diffusivities, which we multiplied by our own heat capacities. For 19 oxide and nitride films the median was 0.8 too, but that range was 0.5 to 1.6, and it predicted the changes between one laboratory's films no better than assuming none. In–Zn and In–Ga–Zn oxides read 0.45 to 0.75, and no oxide of Hf or Zr could be checked. Other temperatures are nearly unchecked, and the cold values can be much lower still, as Si₃N₄'s was at 100 K.", "numerical_tests": "In tests on three to fourteen oxide cells each, other k-points, a higher cutoff or HSE06 moved the value at 300 K by under 2%. Twice the atoms moved Al₂O₃'s by 2%, and SiO₂'s by −1 ± 8%. VASP's force constants, with our own sum, agreed within 3% in two cells.", "at_300_k_w_per_m_k": 0.801, "its_standard_error_over_the_cells": 0.01, "by_cell_at_300_k_w_per_m_k": {"1": 0.815, "2": 0.826, "3": 0.829, "4": 0.801, "5": 0.784, "6": 0.753}, "thermal_diffusivity_at_300_k_mm2_per_s": 0.395, "by_temperature_w_per_m_k": {"100 K": 0.392, "150 K": 0.548, "200 K": 0.659, "250 K": 0.74, "300 K": 0.801, "400 K": 0.885, "500 K": 0.937, "600 K": 0.971}}, "minimum_thermal_conductivity": {"method": "Cahill and Pohl's formula, for comparison, with the speeds of sound from Voigt's averages of VASP's r²SCAN+rVV10 elastic constants. For those a learned potential proposed how the ions follow a strain.", "known_error": "For about 75 oxides and nitrides, the value at 300 K was a median 1.0 times the measured one, and 0.7 to 1.6 for eight in ten. Such cells' Young's moduli average about a fifth under the measured ones, so the speeds are probably a tenth low.", "longitudinal_and_transverse_speeds_km_per_s": [6.31, 3.51], "at_300_k_w_per_m_k": 1.1, "at_high_temperature_w_per_m_k": 1.3}, "thermodynamics": {"method": "Our harmonic sums over the same r²SCAN+rVV10 modes of our DFT code, at constant volume.", "known_error": "They weren't checked against measurements. They leave out anharmonicity, expansion, the glass transition and the configurational entropy.", "heat_capacity_j_per_g_k": {"100 K": 0.212, "150 K": 0.335, "200 K": 0.438, "250 K": 0.522, "300 K": 0.592, "400 K": 0.694, "500 K": 0.76, "600 K": 0.805}, "vibrational_entropy_at_300_k_j_per_k_and_mole_of_atoms": 14.9, "zero_point_energy_mev_per_atom": 94.8}, "vibrations": {"method": "Our sums over the same harmonic r²SCAN+rVV10 modes and Allen–Feldman diffusivities of our DFT code, with the cells pooled. A participation ratio is 1 where all atoms share a mode's energy equally.", "known_error": "They weren't checked against measurements. In four cells of various glasses, VASP's wavenumbers agreed within about 5 cm⁻¹ (root mean square). So small a cell describes the lowest band poorly, and overstates a localised mode's participation ratio.", "columns": ["per cent of the modes", "their mean diffusivity in mm²/s", "per cent of the conductivity at 300 K", "their mean participation ratio at Γ", "per cent of the infrared intensity at Γ, by the Born charges of every cell"], "by_wavenumber_per_cm": {"0 to 100": [5.3, 0.8, 16.8, 0.21, 0.6], "100 to 200": [13.9, 0.543, 29.0, 0.33, 2.8], "200 to 300": [13.2, 0.396, 18.7, 0.42, 4.0], "300 to 400": [12.8, 0.333, 13.6, 0.44, 5.9], "400 to 500": [12.0, 0.311, 10.4, 0.42, 10.3], "500 to 600": [8.0, 0.247, 4.7, 0.33, 5.9], "600 to 700": [5.3, 0.175, 1.7, 0.26, 5.0], "700 to 800": [6.2, 0.164, 1.5, 0.23, 7.8], "800 to 900": [5.8, 0.15, 1.0, 0.17, 15.4], "900 to 1000": [7.5, 0.169, 1.1, 0.17, 19.9], "1000 to 1100": [6.1, 0.221, 0.9, 0.15, 14.2], "1100 to 1200": [3.4, 0.227, 0.4, 0.08, 7.0], "1200 to 1300": [0.5, 0.102, 0.0, 0.02, 1.2], "1300 to 1400": [0.1, 0.046, 0.0, 0.01, 0.2]}}, "dielectric_response": {"method": "Perturbation theory in r²SCAN+rVV10 by our DFT code, on a shifted 2×2×2 mesh, with the ions' part from the harmonic modes at Γ. One soft mode can dominate that part in a cell, so these are medians over every cell.", "known_error": "These weren't themselves checked against measurements. In 356 oxide cells both constants were a median 2% above those of a method in VASP, whose static constant erred by about 25% against measured oxides. That one was 1.6 to 1.8 times too high for five of nine films with much La or Zr, and only 0.4 to 0.6 of the four highest measured constants, those of Nb₂O₅, SrTa₂O₆, LaLuO₃ and a bismuth borate.", "electronic_dielectric_constant": 3.11, "static_dielectric_constant": 9.4, "mean_born_charges_e": {"N": -2.25, "O": -1.93, "Si": 3.22, "Y": 3.67}}, "run_times": ["r²SCAN+rVV10 relaxation, perturbation theory with a field and Allen–Feldman sums in our DFT code, 6 runs (99 to 104 atoms): 383 to 448 s each on 16 vCPUs (AMD EPYC)."]}